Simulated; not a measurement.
{"formula": "FeNi4Pt", "space_group": "Cmmm", "property": "electric field gradients and quadrupole couplings", "method": {"name": "r²SCAN", "program": "our DFT code", "known_error": "These runs use our DFT code's usual PAW data, as the ground state did."}, "notes": ["The gradients are for atoms at rest. Vzz is the tensor's principal value of largest size. A coupling is the size of eQVzz/h, for the isotope's tabulated quadrupole moment Q (Stone, IAEA, INDC(NDS)-0833, 2021). A site's number counts its element's sites in the structure's order.", "Spin–orbit coupling is left out, which can move the gradients at and beside Pt. In our tests it moved some heavy elements' by next to nothing, and Bi's in Bi₂Se₃ by over half.", "We haven't compared a gradient at Pt with measurement, so the known error doesn't cover it.", "The gradients are those of the magnetic state, whose order, uneven filling of the orbitals or slight distortion can give a site a gradient or an asymmetry that the structure's symmetry forbids. Where it makes a site's atoms differ, the largest is given. An NQR line leaves out the hyperfine field of that order, which would split it.", "The remaining notes are on the crystal's structure and ground state.", "r²SCAN puts the magnetic metals Cr, Fe and Co too low in energy beside many of their compounds, so one that has been made can seem unstable, most of all where that element is among its competing phases.", "r²SCAN can give a metal moments that are too large, or that the real one lacks, and can choose the wrong order."], "caution": "Some of these results are doubtful; see the notes after them.", "values": {"sites": {"Fe": {"Vzz_1e21_V_per_m2": 1.82, "asymmetry": 0.16}, "Ni1": {"Vzz_1e21_V_per_m2": 1.77, "asymmetry": 0.98, "isotope": "61Ni", "quadrupole_coupling_size_MHz": 6.94, "highest_NQR_line_MHz": 3.99}, "Ni2": {"Vzz_1e21_V_per_m2": -1.47, "asymmetry": 0.91, "isotope": "61Ni", "quadrupole_coupling_size_MHz": 5.76, "highest_NQR_line_MHz": 3.26}, "Pt": {"Vzz_1e21_V_per_m2": -0.67, "asymmetry": 0.33, "Vzz_axis": "along b"}}}, "structure": {"cell": {"a": 3.614, "b": 10.683, "c": 3.634}, "sites": [["Fe", "2a", 0, 0, 0], ["Ni", "4i", 0, 0.3303, 0], ["Ni", "4j", 0, 0.1719, 0.5], ["Pt", "2c", 0.5, 0, 0.5]], "relaxed_in": "r²SCAN", "starting_structure": "a calculated one from the Alexandria database"}, "ground_state": {"method": "r²SCAN", "program": "our DFT code", "energy_above_hull_meV_per_atom": 26, "magnetic_order": "ferromagnetic"}, "notes_on_the_results": {"notes": ["At Pt, a coarser mesh of k-points changes the gradient by 10%.", "By Löwdin's projections in our DFT code, Pt's d orbitals hold 9.07 electrons, and dxy + dx²−y² − (dxz + dyz)/2 − dz² is +0.02, with z along the axis of Vzz. These counts move charge from anions to cations, so they compare only between sites with like neighbours, and to about 0.03 electron. A positive imbalance makes Vzz more positive, but uneven p orbitals, which aren't counted, often outweigh it.", "The gradient at Pt is what is left of large parts that cancel.", "The gradient at Ni1 and Ni2 is less sure than the known error says. In our repeats of gradients over 0.3 × 10²¹ V/m² that passed our other checks, our DFT code's and VASP's sizes differed by over a quarter at 17 of 48 sites of Ni, against 4% of the sites of most other elements.", "At Fe, Ni1 and Ni2, a coarser mesh of k-points may change the gradient by up to a quarter, or by 0.04 × 10²¹ V/m² where it is small.", "Where the asymmetry is near 1, Vzz's sign and axis say little."]}, "run_times": {"this_property": ["Our DFT code, r²SCAN single point with electric field gradients (6 atoms, 5,760 k-points, spin-polarised): 57 s on 16 vCPUs (Intel Xeon).", "Our DFT code, r²SCAN single point with electric field gradients on a coarser k-mesh as a check, 3 runs (6 atoms, 2,700 k-points, spin-polarised): 89 s to 3.9 min each on 4 vCPUs (Intel Xeon), summing to 8.0 min.", "Our DFT code, r²SCAN search for the lowest filling of the orbitals with electric field gradients on a coarser k-mesh as a check (6 atoms, 2,700 k-points, spin-polarised): 5.5 min on 4 vCPUs (Intel Xeon).", "Our DFT code, r²SCAN single point (6 atoms, 1,344 k-points, spin-polarised): 2.2 min on 4 vCPUs (AMD EPYC).", "Together these used 78 vCPU-minutes."]}}